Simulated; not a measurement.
{"film": "amorphous In–La oxide (In:La = 5:1)", "defect": "one added H", "series": "Added H atoms in amorphous In–La oxide (In:La = 5:1), from site to site", "method": "Plane-wave PAW DFT in our DFT code, at the one k-point (¼, ¼, ¼) and at the film's own fixed lattice. r²SCAN found the structures, with the middle of a smooth cutoff at 330 eV in the searches and then at 540 eV. HSE06, DD-PBE0 and HISS are single points at those structures, at 510 eV. DD-PBE0 has 1/ε∞ = 0.245 of exact exchange, by the film's calculated ε∞, and HISS is a double range-separated hybrid. An even number of electrons was relaxed without spin, and then tested for a lower magnetic state in r²SCAN, but in the hybrids only at saddles with a narrow gap. \"HSE06, relaxed\" is no single point, but has each structure converged again in HSE06. At each charge DFT relaxed starting structures about the site, and for a full shell that stayed there a learned potential proposed more. The lowest form at the site was taken, which needn't be the lowest in the cell. Where hops were searched, it then settled, step by step, into any lower minimum that it reaches with its electrons kept, either over less than 0.2 eV or, if that minimum is no hop away, by a way no higher than its lowest hop. Values are for the settled form unless they say otherwise. H was searched throughout one sphere, of radius 3.5 Å about an O, so its forms lie at different places. At +1 it's a hydroxyl. At −1 it was searched as H⁻ on metal, and separately as a hydroxyl beside two electrons that metals trap within 4.2 Å of the H, and a level takes the lower of those in each method unless it says otherwise. That second search mostly began by drawing two metals together as the O between them made way, or by making room for a lone pair on any Sn, Sb or Ge. It had no learned potential, hops or settling, so how fast its form arises is unknown, and charge 0 wasn't started from it. A formation energy has the Fermi level at the conduction edge, counts O from ½O₂ and H from ½H₂ at rest, and has Kumagai and Oba's correction for a charge's images. A level (q/q′) is the Fermi level at which those charges tie. Levels are counted from the same method's conduction edge in the perfect cell, with its atoms at rest, so a negative one is in the gap and a positive one in the band. That edge is at Γ, from a 2×2×2 mesh. Electrons that spread over more than a quarter of the atoms are the band's, and give no value. Atoms' shares and charges, lengths and harmonic wavenumbers are r²SCAN's. A free energy adds the ideal gas and three modes for each atom that comes or goes, and no other change in the film's vibrations or edges. To see whether the glass itself had relaxed, each full shell's form was undone, with any missing O put back in the best of up to 25 holes. A form one hop away wasn't, and may include such a gain. It's the end of one of the lowest few hops, and others may end lower. A metal counts as bonded to O and to H within 2.65 and 2.45 Å for In and 3.2 and 2.9 Å for La. A bond to O is broken or made if it passes that by 0.15 Å on both sides. Coordinates are in Å from the O, the vacant site, the H or the middle of two H.", "film's_making": "The film is modelled by 6 cubic and periodic cells of 150 atoms, with no surface and no hydrogen of their own. They're fully oxidised (In at +3, La at +3), so no cation dopes them, and they have no carriers. A learned potential cooled each from a melt, at 30 K/ps from 1,900 to 700 K, at no pressure. Its cations began mixed at random, and cells so small can't show whether they would separate. r²SCAN relaxed the cells to zero pressure, though a cube keeps a shear stress, mostly of 1 to 2 GPa, and aged them: it put a vacancy (neutral, and +2) or a proton at each O, or a hydride beside each metal atom, relaxed, undid that and relaxed again, and kept forms that were over 0.04 eV lower with no O–O or metal–metal bond. A wider search can still find lower ones. A sputtered or ALD film isn't made so, and its structure may differ.", "known_errors": "A random sample of defects was repeated, across some tens of amorphous oxides of In or Sn with various other cations. At the same structures, 34 r²SCAN levels differed in VASP by 0.03 eV, and 70 formation energies by 0.05 (root mean squares; 2 and 4% of the gap). From each method's conduction edge, 136 levels lay on average 0.53 eV higher in r²SCAN than in the RPA with G₀W₀'s edge, and 0.38 higher in HSE06 (20 and 14% of G₀W₀'s gap). DD-PBE0's and HISS's differed from the RPA's by 2 and 4% of it (root mean squares), though their gaps are 19 and 23% wider. None of those was a one-electron level, or that of a hydroxyl's own search. At 16 sites in ten oxides with other cations than In, Ga and Zn, about 50% more starts were added to r²SCAN's search for a hydroxyl at −1. Fourteen kept their energy within 0.05 eV. One came out 0.09 eV higher, and one 0.74 lower, which lowers its level by about a third of r²SCAN's gap. The following tests are of the same methods in amorphous In–Ga–Zn oxides. At 34 sites r²SCAN's search was repeated with twice the effort and another seed. Of their 60 forms, 49 kept their energy within 0.05 eV. Seven came out lower, by up to 0.4 eV (about 30% of r²SCAN's gap), and four higher, by up to 0.75. Forms in five compositions were relaxed again in cells eight times as large, in r²SCAN at the lower cutoff and with no new search. Some bare vacancies then gave their electrons to the band, and fell by 0.4 to 1.5 eV (30% of r²SCAN's gap or more), so the small cell can hold forms that a film wouldn't. They were all three neutral ones whose filled level lay within 0.3 eV of the conduction edge, three of 13 from there to 0.7, and seven of nine at +1 within 0.6, but none of 13 deeper forms. With electrons kept at the defect, 39 levels moved by 0.05 eV (root mean square; 4% of that gap), and 81 formation energies by 0.06, but 20 others, in which more than five atoms move over 0.5 Å, by 0.18 (15%). Those tests were made before the hydroxyl was searched at −1. With about twice the starts its energy stayed within 0.05 eV at 17 of 24 sites, fell at six, by up to 0.3 eV (about 25% of r²SCAN's gap), and rose at one, by 0.4. A site then also starts from the whole cell's other minima, which lowered about one in eight, by a median of 0.3 eV and up to 1.2. Others may be missed by as much. In cells eight times as large, 20 forms with two electrons trapped beside one H were relaxed again too. Five of the nine whose filled level lay over r²SCAN's conduction edge or within 0.3 eV of it gave them to the band, but none of 11 deeper ones. With their electrons kept, their levels moved by 0.05 eV (root mean square; 3% of r²SCAN's gap). With the hydroxyl, 13 r²SCAN levels differed in VASP by 0.02 eV (2% of the gap), and 11 lay on average 0.57 eV over the RPA's, HSE06's 0.36 over, DD-PBE0's 0.04 under and HISS's 0.06 over (19, 12, 1 and 2% of G₀W₀'s gap). The correction for images puts its whole charge at the H, which by a model of two point charges lowers its level by about 0.02 eV.", "lab_check": "Nothing that this method gives for defects in this film has been checked against measurements. Against six measured amorphous oxides with Sn or Mg, HSE06's gaps were on average 31% too narrow, and HISS's and DD-PBE0's 12 and 15% off (root mean squares). What follows is of the same method in oxides of In, Ga and Zn alone. We found no measured thermodynamic level or formation energy of this defect in an amorphous film, so those and their trends with composition are unchecked. r²SCAN and HSE06 make H a shallow donor in crystalline ZnO, In₂O₃ and β-Ga₂O₃, as H or muonium is observed to be, while DD-PBE0 and HISS put its (+1/−1) level 0.3 eV under β-Ga₂O₃'s conduction edge. In dense amorphous InGaZnO₄ each method makes the lowest H⁺ stabler than the lowest H⁻ up to the conduction edge, in all eight cells, and in HSE06 no neutral atom was stable at any of 58 sites, as measured carriers and muons imply. A hydroxyl beside two trapped electrons, which was searched after that check, is stabler than the cell's lowest H⁺ at the edge in one of them in DD-PBE0 and HISS, and in none in r²SCAN or HSE06. With no bar set, H⁻'s filled level there (at the 50 or so sites where it stood out from the valence band) was on average 27% shallower in HSE06 than a measured state that grows with H but may be OH's, and 3 to 6% deeper in HISS and DD-PBE0. Five of hydrogen's harmonic wavenumbers in crystalline ZnO and In₂O₃ were 5.3% from measured ones in r²SCAN (root mean square, with the stretches' anharmonicity taken out), which just misses our bar of 5%. HSE06's gap of amorphous InGaZnO₄ is 21% under measured ones, and DD-PBE0's and HISS's are 8 to 9% over.", "cell": {"atoms": "In50 La10 O90", "side_Å": 12.73, "film's_density_g/cm³": 6.82}, "site": "cell 6, site 76, an O that was chosen at random, apart from its cell's others", "cell's_gap_eV": {"r²SCAN": 1.53, "HSE06": 2.43, "DD-PBE0": 3.09, "HISS": 3.3, "HSE06, relaxed": 2.49}, "calculated_static_permittivity_in_the_correction": 17.0, "charges": [{"charge": "+1", "starting_structures": "53, of which 15 went to another place or bonding", "hydrogen_is": "a hydroxyl", "hydrogen": [{"nearest_O_Å": 1.016, "next_O_Å": 1.58, "between_those_O_Å": 2.59, "nearest_O's_metals": "In at 2.15 Å (5 O), In at 2.28 Å (6 O), In at 2.29 Å (6 O)", "Bader_charge_e": 0.63}], "from_the_chosen_site_Å": 3.75, "film's_change": {"furthest_move": "O by 0.88 Å", "move_over_0.5_Å": "1 O", "bonds_broken": "1 La–O", "bonds_made": "2 In–O"}, "atoms_within_3.5_Å_xyz": "H 0.00 0.00 0.00; O 0.20 -0.38 -0.92; O -0.40 0.53 1.43; O -1.57 2.00 -0.76; In -1.18 -1.97 -1.33; O 2.27 -0.75 1.34; In 2.29 -1.29 -0.80; In -0.67 1.00 -2.53; In -0.70 2.60 1.09; In 1.01 0.00 2.81; O -1.66 -2.53 0.59; La -2.47 -0.63 1.96; O 3.03 0.64 -1.08; O 1.18 -3.04 -0.36; In 0.22 -2.99 1.51", "H's_wavenumbers_cm⁻¹": [2710, 1162, 1145], "formation_energy_eV": {"r²SCAN": -1.49, "HSE06": -1.42, "DD-PBE0": -1.13, "HISS": -1.18, "HSE06, relaxed": -1.4}, "of_which_the_images'_correction_in_r²SCAN_eV": 0.07, "to_add_for_a_free_energy_eV": {"for its H, against 0.05 bar of H₂": {"100 °C": 0.43, "250 °C": 0.56}}}, {"charge": "0", "searched_without": "any start from the hydroxyl beside trapped electrons, which with one electron may be a form too, and the lowest", "starting_structures": "2, of which 2 gave electrons to the conduction band", "no_form": "r²SCAN found none here, and the hybrids weren't tried."}, {"charge": "−1", "searched_as": "H⁻ on metal", "starting_structures": "45, of which 13 went to another place or bonding and 13 gave electrons to the conduction band", "hydrogen_is": "H on metal", "hydrogen": [{"nearest_O_Å": 2.344, "its_metals": "In at 1.79 Å (5 O), In at 2.11 Å (5 O), La at 2.64 Å (8 O)", "Bader_charge_e": -0.43}], "from_the_chosen_site_Å": 4.08, "film's_change": {"furthest_move": "O by 0.50 Å", "bonds_made": "1 In–O"}, "atoms_within_3.5_Å_xyz": "H 0.00 0.00 0.00; In 0.12 -1.77 0.26; In 0.96 0.89 1.65; O 0.17 0.78 -2.20; O -0.66 2.02 1.11; O 2.33 0.53 0.17; O -1.87 -1.46 -0.67; O -0.40 -0.70 2.36; La -2.49 0.52 0.74; O 1.18 -1.90 -1.61; In -1.23 -0.72 -2.49; In 2.14 -0.02 -1.97; O 1.96 -2.07 1.43", "H's_wavenumbers_cm⁻¹": [1594, 1007, 873], "highest_filled_Kohn–Sham_level_with_over_8%_on_H,_where_near_or_over_the_valence_edge_eV": {"r²SCAN": -0.91, "HSE06": -1.64, "DD-PBE0": -2.29, "HISS": -2.35, "HSE06, relaxed": -1.72}, "formation_energy_eV": {"r²SCAN": 1.76, "HSE06": 1.69, "DD-PBE0": 1.39, "HISS": 1.4, "HSE06, relaxed": 1.65}, "of_which_the_images'_correction_in_r²SCAN_eV": 0.07, "a_lower_form_one_hop_away": {"hop": "H moves among the metals", "barrier_in_r²SCAN_eV": 0.9, "formation_energy_eV": {"r²SCAN": 1.54, "HSE06": 1.49, "DD-PBE0": 1.19, "HISS": 1.17, "HSE06, relaxed": 1.46}}, "to_add_for_a_free_energy_eV": {"for its H, against 0.05 bar of H₂": {"100 °C": 0.33, "250 °C": 0.46}}}, {"charge": "−1", "searched_as": "a hydroxyl beside two trapped electrons", "starting_structures": "79, of which 50 gave electrons to the conduction band, 10 went to another place or bonding and 7 trapped their charge elsewhere in the film", "hydrogen_is": "a hydroxyl", "hydrogen": [{"nearest_O_Å": 0.975, "next_O_Å": 1.89, "between_those_O_Å": 2.76, "nearest_O's_metals": "In at 2.12 Å (3 O), In at 2.28 Å (6 O), La at 2.70 Å (8 O)", "Bader_charge_e": 0.56}], "trapped_electrons": {"of_the_highest_filled_level": "In with 3 O has 20% (and gains 0.64 e), In with 5 O has 14% (and gains 0.42 e)", "closest_of_those_metals": "In–In at 2.78 Å, against 3.60 in the perfect film"}, "from_the_chosen_site_Å": 3.28, "film's_change": {"furthest_move": "O by 1.34 Å", "move_over_0.5_Å": "9 O, 4 In and 1 La", "bonds_broken": "12 In–O and 2 La–O", "bonds_made": "6 In–O and 1 La–O"}, "atoms_within_3.5_Å_xyz": "H 0.00 0.00 0.00; O -0.96 0.05 -0.17; O 1.57 -1.04 -0.11; In 2.04 0.78 -1.09; In -1.84 0.78 1.63; La -0.32 -2.57 -0.12; O 2.23 1.24 1.04; O 0.74 0.25 -2.65; In -1.39 0.15 -2.40; O -0.14 -1.69 2.22; In 1.30 -0.16 2.59; O -1.38 -2.08 -2.18", "H's_wavenumbers_cm⁻¹": [3504, 1007, 760], "trapped_electrons'_Kohn–Sham_level_eV": {"r²SCAN": -0.72, "HSE06": -1.29, "DD-PBE0": -1.93, "HISS": -1.82, "HSE06, relaxed": -1.37}, "formation_energy_eV": {"r²SCAN": 1.62, "HSE06": 1.18, "DD-PBE0": 0.9, "HISS": 0.76, "HSE06, relaxed": 1.15}, "of_which_the_images'_correction_in_r²SCAN_eV": 0.06, "relaxed_at_+1,_in_r²SCAN_at_the_lower_cutoff": {"over_the_form_given_at_+1_eV": 0.56, "film's_furthest_atom_from_its_first_place_Å": 0.7}}], "level_(+1/−1)_from_the_conduction_edge_eV": {"r²SCAN": 1.55, "HSE06": 1.3, "DD-PBE0": 1.01, "HISS": 0.97, "HSE06, relaxed": 1.27}, "that_level_with_each_form_at_−1_eV": {"searched as H⁻ on metal": {"r²SCAN": 1.62, "HSE06": 1.55, "DD-PBE0": 1.26, "HISS": 1.29, "HSE06, relaxed": 1.53}, "searched as a hydroxyl beside two trapped electrons": {"r²SCAN": 1.55, "HSE06": 1.3, "DD-PBE0": 1.01, "HISS": 0.97, "HSE06, relaxed": 1.27}}, "that_level_with_the_lower_forms_one_hop_away_eV": {"r²SCAN": 1.51, "HSE06": 1.3, "DD-PBE0": 1.01, "HISS": 0.97, "HSE06, relaxed": 1.27}, "stable_charge_at_the_conduction_edge,_before_any_hop": {"r²SCAN": "+1", "HSE06": "+1", "DD-PBE0": "+1", "HISS": "+1", "HSE06, relaxed": "+1"}, "those_methods_agree_on_it": true, "notes": ["At charge +1, it settled outside the places or the bonding that were searched, and the values are for where it went.", "In the first form at −1, it settled outside the places or the bonding that were searched, and the values are for where it went.", "In the second form at −1, the film doesn't go back once the defect is undone, but in r²SCAN stays 0.37 eV over where it began."], "note_on_the_runs": "A run of rough relaxations has up to four, with the time of all and the steps of the longest.", "run_times": ["rough r²SCAN relaxations of a search, in our DFT code, 56 runs (150 to 151 atoms): 60 to 1,564 s each on 4 vCPUs (AMD EPYC, Intel Xeon).", "relaxations with a learned potential, and not DFT, 2 runs (151 atoms): 4 s each on one shared H100.", "r²SCAN relaxation and single point, in our DFT code, 6 runs (150 to 151 atoms): 246 to 584 s each on 8 vCPUs (AMD EPYC, Intel Xeon).", "single points in HSE06, DD-PBE0, HISS, with the search for lower states, in our DFT code, 4 runs (150 to 151 atoms): 543 to 1,150 s each on 16 vCPUs (AMD EPYC, Intel Xeon).", "HSE06 relaxation and single point, in our DFT code, 4 runs (150 to 151 atoms): 382 to 734 s each on 16 vCPUs (AMD EPYC, Intel Xeon).", "r²SCAN force constants by finite differences, in our DFT code, 3 runs (151 atoms): 178 to 493 s each on 8 vCPUs (AMD EPYC).", "the molecule H₂ in each method, in our DFT code (2 atoms): 108 s on 8 vCPUs (AMD EPYC 9755).", "single points in r²SCAN, HSE06, DD-PBE0, HISS, with the search for lower states, in our DFT code (150 atoms): 1,854 s on 32 vCPUs (AMD EPYC).", "single points in HSE06, with the search for lower states, in our DFT code (150 atoms): 34 s on one H100."]}